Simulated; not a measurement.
{"formula": "LaCuSn", "space_group": "P6_3/mmc", "property": "vacancy", "of": {"defect": "Cu vacancy", "charge": 0}, "method": {"name": "r²SCAN supercell, relaxed in a fixed cell", "program": "dft", "known_error": "In 25 pure metals the vacancy's energy was 0.3 eV from the measured one on average and up to 1.1 eV off; no alloy or metallic compound was checked, and of magnetic compounds only two oxides, whose O vacancies were 0.3 and 0.9 eV too high."}, "notes": ["It is in a supercell of 48 atoms that repeats every 11.5 Å.", "In the compound the chemical potential of Cu is at most its element's, and wherever it is lower, the vacancy costs less by as much.", "The values leave out spin–orbit coupling."], "caution": "Some of these results are doubtful; see the notes after them.", "values": {"formation_energy_with_its_atom_put_in_its_element_eV": 0.65, "the_same_with_no_atom_moved_eV": 0.68, "element_as": "fcc Cu (space group Fm-3m)", "change_of_net_moment_muB": 0.0}, "structure": {"cell": {"a": 4.559, "c": 8.394}, "sites": [["La", "2a", 0, 0, 0], ["Cu", "2c", "1/3", "2/3", 0.25], ["Sn", "2d", "1/3", "2/3", 0.75]], "relaxed_in": "r²SCAN", "starting_structure": "a calculated one from the Materials Project"}, "ground_state": {"method": "r²SCAN", "program": "dft", "energy_above_hull_meV_per_atom": 0, "magnetic_order": "none"}, "notes_on_the_results": {"notes": ["Relaxing moves the nearest atoms: 3 Sn by 0.01 Å outwards.", "A learned potential (PET-OMat) gave DFT its first guess. It finds the crystal itself ready to distort, which may be its own error, so it didn't look for other minima, and one may be lower.", "The remaining notes are on the crystal's structure and ground state.", "Learned potentials relaxed some other structures of this formula and put them higher, and DFT didn't calculate them, so one may still be lower."]}, "run_times": {"this_property": ["The learned potential PET-OMat, relaxations of a supercell with a vacancy (47 atoms, 1 defect position): 17 s on 16 vCPUs (Intel Xeon).", "r²SCAN relaxation in a fixed cell, 2 runs (16 k-points, 4 steps): 37 s (47 atoms) and 50 s (48 atoms) on 16 vCPUs (AMD EPYC).", "r²SCAN single point, 4 runs (47 atoms): from 24 s (16 k-points) to 2.0 min (5×5×5 k-mesh) on 16 vCPUs (AMD EPYC), summing to 4.2 min.", "r²SCAN single point, 2 runs (6 atoms): 8 s (128 k-points) and 26 s (1,000 k-points) on 4 vCPUs (AMD EPYC).", "Together these used 97 vCPU-minutes.", "Its runs, timed or not, include those on the perfect crystal, but not any shared ones behind its element's energy."]}}